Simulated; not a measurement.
{"formula": "Cs2CaU2O7", "space_group": "I4/mmm", "property": "relaxed structure and formation energy", "method": {"name": "r²SCAN+U (U = 1 eV on uranium)", "program": "dft", "known_error": "On oxides and halides of Ce and uranium in our tests, it missed measured formation enthalpies by 0.04 eV per atom on average."}, "notes": ["A learned potential took the relaxation's first steps, and DFT finished it. No distortion of lower symmetry was looked for, except any that an order of spins or orbitals brings, so the crystal may be unstable against one.", "The values with spin–orbit coupling rest on a further run, with no atom moved and the spins started along c. All the others leave it out.", "The hull is built from a list of measured and predicted phases of these elements, in the same method. Most of those were relaxed by a learned potential and then loosely by DFT, which in a few left the potential's cell as it was.", "The energies of the metals with a U, and of O₂, F₂ and Cl₂, each have a shift that is fitted to measured formation enthalpies.", "A label such as O1 counts that element's sites, in the structure's order.", "The formation energy is relative to bcc Cs, fcc Ca, uranium's fitted energy and O₂'s fitted energy.", "Our list of phases has no other structure of this formula, so none was compared.", "The moments on uranium are the spins alone, without the orbital moment, which opposes the spin and is usually as large or larger. The real moments on uranium, and their order, may be quite different, or they may vanish.", "Uranium has no stable isotope, so this crystal is radioactive.", "Its gap is called direct or indirect in the zone of the magnetic cell, which is twice as large as the crystal's primitive cell and folds its bands.", "The formation energy isn't corrected for spin–orbit coupling.", "In our tests on UO₂, CeO₂ and CeF₃, the gap in r²SCAN+U was about 1 to 3 eV too narrow (against the measured gaps in Chen and Kaltsoyannis, J. Phys. Chem. C 126, 11426, 2022; Lukens et al., Chemical Science, 2023; and Itoh et al., Journal of Luminescence, 2009).", "With spin–orbit coupling a gap in r²SCAN+U is usually too narrow, so it needn't be nearer the real one than the gap without.", "r²SCAN+U can choose the wrong magnetic order, or give one to a crystal that really has none."], "caution": "Some of these results are doubtful; see the notes after them.", "structure": {"cell": {"a": 4.35, "c": 23.603}, "sites": [["Cs", "4e", 0, 0, 0.193], ["Ca", "2a", 0, 0, 0], ["U", "4e", 0, 0, 0.4109], ["O", "2b", 0, 0, 0.5], ["O", "4e", 0, 0, 0.326], ["O", "8g", 0, 0.5, 0.0757]], "relaxed_in": "r²SCAN+U (U = 1 eV on uranium)", "before_relaxation": {"source": "a calculated one from the Alexandria database", "space_group": "I4/mmm", "cell": {"a": 4.369, "c": 23.968}, "sites": [["Cs", "4e", 0, 0, 0.192], ["Ca", "2a", 0, 0, 0], ["U", "4e", 0, 0, 0.4118], ["O", "2b", 0, 0, 0.5], ["O", "4e", 0, 0, 0.3278], ["O", "8g", 0, 0.5, 0.0756]]}}, "values": {"formation_energy_eV_per_atom": -3.075, "energy_above_hull_meV_per_atom": 44, "band_gap_eV": 2.43, "gap_is_direct": false, "least_direct_gap_eV": 2.45, "density_g_per_cm3": 6.65, "volume_Å3_per_atom": 18.61, "magnetic_order": "antiferromagnetic", "kind_of_order_is_decided_in_this_method": true, "net_moment_μB_per_formula_unit": 0.0, "band_gap_with_spin_orbit_eV": 2.03, "dimensions_of_bonding": 3, "is_polar": false, "nearest_neighbours_Å": {"U–O": 2.0, "Ca–O": 2.82, "Cs–O": 3.11}, "neighbours": {"Cs": "9 O (4 at 3.11, 1 at 3.14 and 4 at 3.52 Å)", "Ca": "12 O (8 at 2.82 and 4 at 3.08 Å) [CaO₁₂ cuboctahedron]", "U": "6 O (1 at 2.00, 1 at 2.10 and 4 at 2.20 Å) [UO₆ octahedron, angles 82 to 98°]", "O1": "2 U at 2.10 Å (180° apart) and 4 Ca at 3.08 Å", "O2": "1 U at 2.00 Å and 5 Cs (4 at 3.11 and 1 at 3.14 Å)", "O3": "2 U at 2.20 Å (163° apart), 2 Ca at 2.82 Å and 2 Cs at 3.52 Å"}, "shortest_distances_of_other_pairs_Å": {"Ca–U": 3.73, "Cs–U": 3.93}, "lowest_mixture_of_other_formulas": [{"formula": "CsUO3", "space_group": "Pm-3m", "share_of_atoms": 0.833, "formation_energy_eV_per_atom": -3.084, "structure_is_from": "the Materials Project"}, {"formula": "CaO", "space_group": "Fm-3m", "share_of_atoms": 0.167, "formation_energy_eV_per_atom": -3.293, "structure_is_from": "the Materials Project"}], "energy_above_that_mixture_meV_per_atom": 44}, "notes_on_the_results": {"notes": ["Through its 12 O, Ca shares faces with 4 Ca and 8 U, and corners with 4 Ca. Through its 6 O, U shares faces with 4 Ca, and corners with 5 U (U–O–U 163 to 180°). That count leaves out Cs.", "Occupations of the f shells' natural orbitals, out of 1 for each spin, with U = 1 eV on uranium: U, majority 0.99, 0.31, 0.19 × 2, 0.09 × 2, 0.07 and minority 0.23, 0.15 × 2, 0.09 × 2, 0.07, 0.00. These 5f orbitals are found without spin–orbit coupling, which would mix them, so the real states are combinations of them.", "The electrons with a U may settle in several states, and this is the lowest that a search found in this cell."]}, "run_times": {"relaxation_and_ground_state": ["The learned potential PET-OMat, first guess at the structure, which DFT may not use (12 atoms): 8 s on 4 vCPUs (Intel Xeon).", "r²SCAN+U single point, 16 runs: from 8 s (12 atoms, 25 k-points, light settings) to 2.2 min (12 atoms, 200 k-points, spin-polarised) on 4 vCPUs, summing to 14 min.", "r²SCAN+U single point, 3 runs (24 atoms, spin-polarised): from 23 s (36 k-points, light settings) to 1.8 min (100 k-points) on 16 vCPUs (Intel Xeon), summing to 2.6 min.", "r²SCAN+U search for the lowest filling of the orbitals, 2 runs (spin-polarised, light settings): 18 s (12 atoms, 25 k-points) and 57 s (24 atoms, 9 k-points) on 4 vCPUs (Intel Xeon).", "r²SCAN+U relaxation (12 atoms, 49 k-points, spin-polarised, 6 steps): 2.5 min on 4 vCPUs (Intel Xeon).", "r²SCAN+U single point with band energies, 3 runs (24 atoms, spin-polarised): from 38 s (100 k-points, bands at 48 k-points) to 2.0 min (100 k-points, bands at 25 k-points) on 16 vCPUs, summing to 3.5 min.", "r²SCAN+U+SOC single point with band energies, 2 runs (24 atoms, 24 k-points): 7.0 min (bands at 11 k-points) and 30 min (with a search for the band edges over many further k-points) on 16 vCPUs (Intel Xeon).", "Together these used 13 vCPU-hours."]}}